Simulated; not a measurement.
{"formula": "Ca2Cu4As3P", "space_group": "P-4m2", "property": "Bader charges", "method": {"name": "r²SCAN, with Bader's analysis of the density", "program": "our DFT code", "known_error": "In our tests on over 100 crystals, our DFT code's and VASP's mean charges of an element differed by 0.01 e in the median, and by about 0.3 e at most, in perchlorates, where our DFT code's match a calculation with all the electrons."}, "notes": ["Sites are numbered by element in the order of the structure's list, and are given only where an element's atoms differ by 0.05 e or more.", "A Bader charge is not an oxidation state: in a salt it's usually smaller, and in an alloy it also counts how the atoms share the space.", "Our own script averages the atoms' charges, and gives any maximum of the density on a bond between two like atoms of a non-metal or metalloid to those atoms.", "Electrons between the atoms, as in an electride, count as an atom's unless the density has a maximum there."], "values": {"mean_charges_e": {"Ca": 1.44, "Cu": 0.07, "As": -0.83, "P": -0.67}, "charges_of_unlike_sites_e": {"Cu1": 0.11, "Cu2": 0.11, "Cu3": 0.03, "As1": -0.45, "As2": -1.02}, "mean_basin_volumes_Å3": {"Ca": 13.5, "Cu": 14.0, "As": 22.8, "P": 20.1}}, "structure": {"cell": {"a": 4.128, "c": 10.065}, "sites": [["Ca", "2g", 0, 0.5, 0.2478], ["Cu", "1a", 0, 0, 0], ["Cu", "1b", 0.5, 0.5, 0], ["Cu", "2g", 0, 0.5, 0.6259], ["As", "1c", 0.5, 0.5, 0.5], ["As", "2g", 0, 0.5, 0.8625], ["P", "1d", 0, 0, 0.5]], "relaxed_in": "r²SCAN", "starting_structure": "a calculated one from the Alexandria database"}, "ground_state": {"method": "r²SCAN", "program": "our DFT code", "energy_above_hull_meV_per_atom": 40, "magnetic_order": "none"}, "run_times": {"this_property": ["Our DFT code, r²SCAN single point with Bader charges (10 atoms, 576 k-points): 55 s on 4 vCPUs (AMD EPYC)."]}}